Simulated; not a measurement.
{"formula": "CaAg11Zn", "space_group": "C2/m", "property": "electric field gradients and quadrupole couplings", "method": {"name": "r²SCAN", "program": "dft", "known_error": "In our tests on 74 crystals, 83 quadrupole couplings of various elements lay typically 10% from the measured ones, and within 25% four times in five, though small ones can be far off."}, "notes": ["The gradients are for atoms at rest. Vzz is the tensor's principal value of largest size. A coupling is the size of eQVzz/h, for the isotope's tabulated quadrupole moment Q (Stone, IAEA, INDC(NDS)-0833, 2021). A site's number counts its element's sites in the structure's order."], "caution": "Some of these results are doubtful; see the notes after them.", "structure": {"cell": {"a": 5.402, "b": 13.406, "c": 7.116, "beta": 110.1}, "sites": [["Ca", "2a", 0, 0, 0], ["Ag", "2c", 0, 0, 0.5], ["Ag", "4e", 0.25, 0.25, 0], ["Ag", "8j", 0.0968, 0.3932, 0.2212], ["Ag", "8j", 0.1655, 0.1757, 0.3533], ["Zn", "2d", 0, 0.5, 0.5]], "relaxed_in": "r²SCAN", "starting_structure": "a calculated one from the Alexandria database"}, "values": {"sites": {"Ca": {"Vzz_1e21_V_per_m2": -0.1, "asymmetry": 0.81, "isotope": "43Ca", "quadrupole_coupling_size_MHz": 0.099, "highest_NQR_line_MHz": 0.02}, "Ag1": {"Vzz_1e21_V_per_m2": 6.24, "asymmetry": 0.61}, "Ag2": {"Vzz_1e21_V_per_m2": -6.5, "asymmetry": 0.78}, "Ag3": {"Vzz_1e21_V_per_m2": -7.24, "asymmetry": 0.06}, "Ag4": {"Vzz_1e21_V_per_m2": 3.8, "asymmetry": 0.96}, "Zn": {"Vzz_1e21_V_per_m2": -4.77, "asymmetry": 0.25, "Vzz_axis": "at 38° to its shortest bond (to Ag)", "isotope": "67Zn", "quadrupole_coupling_size_MHz": 14.1, "highest_NQR_line_MHz": 4.17}}}, "ground_state": {"method": "r²SCAN", "program": "dft", "energy_above_hull_meV_per_atom": 19, "magnetic_order": "none"}, "notes_on_the_results": {"notes": ["At Ca, Ag1, Ag2, Ag3 and Ag4, a coarser mesh of k-points may change the gradient by up to a quarter, or by 0.04 × 10²¹ V/m² where it is small.", "Where the asymmetry is near 1, Vzz's sign and axis say little."]}, "run_times": {"this_property": ["r²SCAN single point with electric field gradients, 2 runs (13 atoms): 23 s (420 k-points) and 43 s (756 k-points) on 16 vCPUs."]}}